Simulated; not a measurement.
{"formula": "Sr2PdPt3Sb4", "space_group": "P-4m2", "property": "Mössbauer parameters", "of": {"nucleus": "121Sb"}, "method": {"name": "r²SCAN", "program": "dft", "known_error": "In our tests its isomer shifts missed 16 measured ones by 0.5 mm/s on average, and its quadrupole couplings missed 83 measured ones of various elements, three of them Sb's, by 10% in the median."}, "notes": ["The parameters are for atoms at rest. Velocities are for the γ ray of 37.13 keV. The coupling is eQVzz, for the ground level's tabulated quadrupole moment Q of −543 mb (Stone, IAEA, INDC(NDS)-0833, 2021). A site's number counts its element's sites in the structure's order.", "The isomer shift is against InSb, from the density at the nucleus by a straight line that is fitted to the measured shifts of 16 sites. In our tests that line put InSb itself at +0.47 mm/s, and not at zero. How well it ranks similar crystals hasn't been tested.", "Spin–orbit coupling is left out, which can move the gradients at and beside Pt and Sb. In our tests it moved some heavy elements' by next to nothing, and Bi's in Bi₂Se₃ by over half."], "values": {"sites": {"Sb1": {"isomer_shift_mm_per_s": -0.53, "quadrupole_coupling_mm_per_s": 6.43, "Vzz_1e21_V_per_m2": -14.7, "asymmetry": 0, "Vzz_axis": "along c"}, "Sb2": {"isomer_shift_mm_per_s": -0.48, "quadrupole_coupling_mm_per_s": 6.28, "Vzz_1e21_V_per_m2": -14.3, "asymmetry": 0, "Vzz_axis": "along c"}, "Sb3": {"isomer_shift_mm_per_s": 1.52, "quadrupole_coupling_mm_per_s": 1.66, "Vzz_1e21_V_per_m2": -3.8, "asymmetry": 0.37, "Vzz_axis": "at right angles to c"}}, "mean_isomer_shift_mm_per_s": 0.51}, "structure": {"cell": {"a": 4.691, "c": 10.634}, "sites": [["Sr", "2g", 0, 0.5, 0.2402], ["Pd", "1a", 0, 0, 0], ["Pt", "1b", 0.5, 0.5, 0], ["Pt", "2g", 0, 0.5, 0.6243], ["Sb", "1c", 0.5, 0.5, 0.5], ["Sb", "1d", 0, 0, 0.5], ["Sb", "2g", 0, 0.5, 0.8729]], "relaxed_in": "r²SCAN", "starting_structure": "a calculated one from the Alexandria database"}, "ground_state": {"method": "r²SCAN", "program": "dft", "energy_above_hull_meV_per_atom": 0, "magnetic_order": "none"}, "notes_on_the_results": {"notes": ["By Löwdin's projections, Sb1's valence shell holds 1.64 s and 3.33 p electrons, of which the p orbital along the axis of Vzz holds 1.24 electrons, and the two across it 1.04 each on average; Sb2's valence shell holds 1.64 s and 3.33 p electrons, of which the p orbital along the axis of Vzz holds 1.24 electrons, and the two across it 1.05 each on average; Sb3's valence shell holds 1.52 s and 3.52 p electrons, of which the p orbital along the axis of Vzz holds 1.20 electrons, and the two across it 1.16 each on average. These counts move charge from anions to cations, so they compare only between sites with like neighbours, and to about 0.03 electron. In our tests an imbalance of under 0.2 electron followed the gradient poorly. In a few test crystals an s electron was worth about −19 mm/s of shift, and a p electron +1."]}, "run_times": {"this_property": ["r²SCAN single point with electric field gradients (10 atoms, 1,690 k-points): 27 s on 16 vCPUs (AMD EPYC).", "r²SCAN single point with electric field gradients (10 atoms, 784 k-points): 63 s on 4 vCPUs (AMD EPYC).", "r²SCAN single point (10 atoms, 384 k-points): 45 s on 4 vCPUs (AMD EPYC).", "Together these used 14 vCPU-minutes."]}}